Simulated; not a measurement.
{"formula": "Cu2In2Se3S", "space_group": "C2", "property": "dielectric response", "method": {"name": "r²SCAN perturbation theory, at 0 K", "program": "dft", "known_error": "In our tests against measurements, in r²SCAN, electronic permittivities were typically 5% off (81 crystals)."}, "notes": ["The remaining notes are on the crystal's structure and ground state.", "r²SCAN puts Cu's and Ag's filled d levels too high, so such a compound's gap is typically 0.6 to 1.1 eV too narrow, and can close."], "caution": "Some of these results are doubtful; see the notes after them.", "structure": {"cell": {"a": 12.878, "b": 5.727, "c": 5.736, "beta": 116.42}, "sites": [["Cu", "4c", 0.118, 0, 0.8516], ["In", "4c", 0.1237, 0.4808, 0.3776], ["Se", "2a", 0, 0.7674, 0], ["Se", "4c", 0.2502, 0.2362, 0.2175], ["S", "2b", 0, 0.215, 0.5]], "relaxed_in": "r²SCAN", "starting_structure": "a calculated one, made by putting other elements into a structure from the Materials Project or the Crystallography Open Database and relaxing it with the learned potential PET-OMat"}, "values": {"static_permittivity": null, "electronic_permittivity": null, "ionic_permittivity": null, "refractive_index": null, "principal_refractive_indices": null, "birefringence": null, "reflectance_below_the_gap": null, "electronic_polarisability_Å3_per_formula_unit": null, "static_permittivity_tensor": null, "electronic_permittivity_tensor": null, "born_charges_e": null, "infrared_active_frequencies_cm-1": null, "permittivity_that_each_adds": null, "other_optical_frequencies_cm-1": null, "highest_polar_longitudinal_frequency_cm-1": null}, "ground_state": {"method": "r²SCAN", "program": "dft", "energy_above_hull_meV_per_atom": 2, "magnetic_order": "none"}, "notes_on_the_results": {"notes": ["The k-mesh may be coarse for the vibrations. It wasn't refined further, since a small error in their forces would change the static permittivity by under 4%.", "The numbers that follow are only as calculated, and are too unsure to count as results. In r²SCAN the least direct gap is only 0.15 eV, which is too small for us to rely on the response to a field.", "Electronic permittivity ε∞, with the ions held: 11.72 along b, and from 11.71 to 12.09 in the plane of a and c, with a mean of 11.84. Well below the gap and above the vibrations, the mean gives a refractive index of 3.441, and the birefringence is 0.055. The least direct gap is only 0.15 eV in r²SCAN, whose gaps are usually too narrow, so the electronic permittivity and the figures that follow from it may be too large. In our tests r²SCAN's ε∞ was 7% above measurement in GaAs, but 29% in Cu₂O, whose band edge has d states.", "Born charges in e, as means over directions: Cu +1.05, In +2.88, Se1 −1.86 (principal values −2.65, −1.59 and −1.35), Se2 −1.91 (principal values −2.75, −1.66 and −1.32), S −2.17 (principal values −3.20, −1.88 and −1.43).", "Static permittivity, with the ions free and the cell held: 14.5 along b, and from 14.9 to 15.3 in the plane of a and c, with a mean of 14.9. Of the 3.04 that the ions add to the mean permittivity, 0.68 comes from the vibration at 200 cm⁻¹ (kinetic energy 59% Se and 39% In), 0.51 from that at 168 cm⁻¹ (60% Se and 34% Cu) and 0.38 from that at 206 cm⁻¹ (63% Se and 36% In). The polar vibrations' mean frequency, weighted by what each adds and taken over inverse squares, is 173 cm⁻¹.", "Optical vibrations at Γ, without the longitudinal shift, run from 60 to 292 cm⁻¹, and number 21. The lowest optical vibration's kinetic energy is 50% Cu, 25% Se and 22% In, and the highest one's 88% S and 10% In. With the field that a long polar wave brings, the highest frequency in any direction is 307 cm⁻¹."]}, "run_times": {"this_property": ["r²SCAN DFPT Γ-point phonons, permittivity and Born charges with their ground state (8 atoms, 200 k-points, 10×10×10 k-mesh for the density and further k-points of its own for the field's response): 4.2 min on 16 vCPUs (AMD EPYC)."]}}